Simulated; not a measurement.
{"step": "SiClI2* → SiClI* + I*", "face": "PtSi(011)", "about": "Part of a network of reactions for the thermal atomic layer deposition of PtSi on itself. The slab was cut from the crystal at rev-vdW-DF2's lattice (a = 5.657, b = 3.626, c = 5.967 Å), and is 8.2 Å thick, with its lowest 50% of atoms held and Si outermost. In rev-vdW-DF2 it had the lowest surface energy of 37 endings of 9 low-index faces that aren't polar, each in its smallest cell, at chemical potentials midway between those of the film's equilibria with its two neighbouring solids. In rev-vdW-DF2's tests of this slab with Cl, CO and an adatom, a finer k-mesh than the energies' moved an energy of adsorption by up to 0.02 eV (1.4%), and more held layers by 0.11 eV (9.7%), where the percentages are of those energies' mean size.", "method": "Plane-wave PAW DFT in our DFT code. rev-vdW-DF2 made the structures and vibrations, from starts that learned potentials proposed, and r²SCAN+rVV10, optB88-vdW and RPBE are single points on those structures. optB88-vdW is close kin to rev-vdW-DF2, so their agreement shows little, and RPBE has no dispersion, so it binds large fragments too weakly. A star marks what is adsorbed. Each fragment is alone in its cell on a clean face, where a film that grows is crowded and rough. Energies are electronic, with no zero-point energy unless they say so. The slab is Pt48Si48, with its lowest 48 atoms held, in a cell of 1.58 nm² by 25 Å, with a dipole correction. Its k-mesh is 2×2 shifted for structures and 2×2 shifted for energies, which are extrapolated from a Gaussian smearing of 0.2 eV. Each energy had a search for lower electronic states. rev-vdW-DF2's also tested for a magnet, and the other methods have spin only where it found one. Wavenumbers are with the slab held still, so by the reduced mass the stretch of a bond to one of its atoms is too low, by up to about half where that atom is much the lighter. Reactants and products are each at their lowest found, and apart, from runs that aren't among those timed here. Atoms count as bonded within 1.22 times the sum of their covalent radii plus 0.1 Å, and hollows of different stacking aren't told apart.", "search": "The learned potential PET-MAD began 18 scans and 40 guesses with the bonds half made, and refined the lowest, which it also tried at 24 other places. Another learned potential climbed from 32 copies of the lowest tops. A second search began from a low pose of SiClI2* that DFT had relaxed, and DFT also tried pulling that apart. DFT tried 5 of the lowest paths, and a lower one may exist. Moves between sites and conformers are taken to be faster than the step. One calculator jumped between all these structures, which is the likely cause of any warning on its trajectory's energy.", "known_errors": ["Against 15 barriers of small molecules on Ru, Rh, Ir and NiAl, derived from measurements (three are those of functionals that match molecular beams, one of them RPBE), the mean absolute error was 0.41 eV (46% of the mean size) in rev-vdW-DF2, 0.50 (55%) in r²SCAN+rVV10, 0.35 (39%) in optB88-vdW and 0.16 (18%) in RPBE. On average rev-vdW-DF2 put the 7 from the gas 0.56 eV (77%) too low, the 5 splittings on the surface 0.29 eV (31%) too low and the 3 recombinations 0.28 eV (22%) too high. In rev-vdW-DF2, 29 differences between them of over 0.2 eV (0.87 on average) were 58% off, and 86% had the right sign. So rev-vdW-DF2 missed our pass mark (0.2 eV and 25%, with differences under 50% off and 85% right in sign). RPBE met it. Trends between faces are barely tested. No measured case had a halogen, a precursor or a large ligand, or was on Mo or a silicide.", "A random 162 steps were searched again on PET-MAD alone, about three times as hard and from another seed. In rev-vdW-DF2 its top was over 0.1 eV lower (about 14% of a typical barrier) in 24, and that much higher in 11. Only 10 of the lower ones were converged saddles that lead to the products, and those were at most 0.5 eV lower.", "As a test of the program alone, VASP made r²SCAN+rVV10 single points on the same structures for 1099 steps of smaller fragments without spin. Its barriers differed from our DFT code's by a mean 0.004 eV (0.6% of their mean size), and by at most 0.03."], "outcome": "The top is a saddle that was converged on DFT's forces, with a negative curvature along its mode. DFT relaxations from its two sides gave the structures before and after it. Those could stop at 0.05 eV/Å, so either may be a shelf and no true minimum.", "top_above_the_reactants_eV": {"rev-vdW-DF2": 0.04, "r²SCAN+rVV10": 0.05, "optB88-vdW": 0.04, "RPBE": 0.09, "range": "0.05 eV, of values near zero (0.01 eV without RPBE)"}, "reaction_energy_eV": {"rev-vdW-DF2": -0.16, "r²SCAN+rVV10": -0.19, "optB88-vdW": -0.21, "RPBE": -0.33, "range": "0.17 eV, 76% of their mean size (0.05 eV without RPBE)", "signs": "agree"}, "rates": {"about": "By transition-state theory, at kT/h over the highest in free energy of the top and the two sides, with no tunnelling, diffusion or count of equivalent paths. Where two fragments meet, a constant is per site, and is to be multiplied by both coverages. The adsorbate's atoms vibrate harmonically on a rigid slab, with imaginary modes and those under 50 cm⁻¹ raised to that, which understates the entropy of what is loosely bound.", "°C": [200, 300, 400], "forward": {"rev-vdW-DF2_zero_point_change_to_the_top_eV": -0.01, "rev-vdW-DF2_prefactor_over_the_top_at_300_°C_per_s": "3.0e+12", "log10_rate_constant_per_s": {"rev-vdW-DF2": [12.1, 12.2, 12.2], "r²SCAN+rVV10": [12.0, 12.1, 12.2], "optB88-vdW": [12.1, 12.2, 12.3], "RPBE": [11.6, 11.8, 11.9], "range": [0.5, 0.4, 0.4], "range_without_RPBE": [0.1, 0.1, 0.1]}}, "backward": {"rev-vdW-DF2_zero_point_change_to_the_top_eV": -0.03, "rev-vdW-DF2_prefactor_over_the_top_at_300_°C_per_s": "4.9e+12", "log10_rate_constant_per_s": {"rev-vdW-DF2": [10.8, 11.1, 11.4], "r²SCAN+rVV10": [10.4, 10.8, 11.1], "optB88-vdW": [10.3, 10.7, 11.0], "RPBE": [8.5, 9.2, 9.8], "range": [2.3, 1.9, 1.6], "range_without_RPBE": [0.5, 0.4, 0.4]}}}, "in_rev-vdW-DF2": {"apart": {"SiClI2*": "Cl to 1 Si; Si to 1 Pt; I to 1 Si (×2)", "SiClI*": "Si to 2 Pt and 1 Si", "I*": "I to 1 Si"}, "along_the_path": {"before": {"eV_against_the_top_on_the_structures_mesh": -0.04, "parting_Si2–I4_Å": 2.92, "bonded": "Cl to 1 Si; Si to 1 Pt; I to 1 Si (×2)"}, "top": {"eV_against_the_top_on_the_structures_mesh": 0.0, "parting_Si2–I4_Å": 3.22, "bonded": "Cl to 1 Si; Si to 1 Pt; I to 1 Si (×2)"}, "after": {"eV_against_the_top_on_the_structures_mesh": -0.4, "parting_Si2–I4_Å": 4.74, "bonded": "Cl to 1 Si; Si to 2 Pt; I to 1 Si (×2)"}}, "at_the_top": {"bonds_to_the_slab_Å": {"Cl1–Si(s)": [2.13], "Si2–Pt(s)": [2.38], "I3–Si(s)": [2.55], "I4–Si(s)": [2.55]}, "own_bonds_Å": {"Si2–I3": 3.07}, "bader_charge_e": -0.69, "bader_charges_e": {"Cl1": -0.71, "Si2": 0.78, "I3": -0.37, "I4": -0.39}, "work_function_eV": {"clean": 5.07, "with_it": 4.83}, "d_band_centre_of_the_bonded_atoms_when_clean_eV": -3.52, "largest_move_of_a_slab_atom_Å": 0.2, "wavenumbers_cm-1": "85i 25 32 42 45 80 117 120 127 156 277 296", "structure_Å": "Cl1 0.00 0.00 2.02; Si2 0.21 -2.77 1.46; I3 1.12 -5.58 2.29; I4 -2.83 -2.69 2.49; Si(s) -0.37 -0.01 -0.07; Pt(s) -0.54 -2.41 -0.77; Si(s) 1.94 -5.67 -0.12; Si(s) -2.86 -2.66 -0.06"}}, "notes": ["Past the top further bonds part, to give SiI* + Cl* + I*, so the path doesn't end at the equation's products, and any backward rate follows only from detailed balance."], "doubts": ["Some of these results are doubtful; see the notes after them."], "notes_on_the_results": {"doubts": ["SiClI2* is 0.31 eV higher in rev-vdW-DF2 in the lowest pose found with no bond past the usual limit."]}, "run_times": ["a search for a fragment's poses with the learned potential PET-MAD (100 atoms): 651 s on 16 vCPUs (Intel Xeon).", "a search for a step's saddles with the learned potential PET-MAD, 2 runs (100 atoms): 1,079 to 1,874 s each on 16 vCPUs (AMD EPYC, Intel Xeon).", "rev-vdW-DF2 search for a saddle and its ends in our DFT code, with the learned potential PET-MAD choosing the steps, 4 runs (100 atoms): 616 to 3,905 s each on 16 vCPUs (AMD EPYC, Intel Xeon).", "rev-vdW-DF2 relaxation of a slab in our DFT code (96 atoms): 43 s on 16 vCPUs (AMD EPYC).", "rev-vdW-DF2 single point on a slab in our DFT code, with a search for lower electronic states, 3 runs (96 to 100 atoms): 25 to 532 s each on 16 vCPUs (AMD EPYC, Intel Xeon).", "r²SCAN+rVV10 single point on a slab in our DFT code, with a search for lower electronic states, 2 runs (96 to 100 atoms): 137 to 412 s each on 16 vCPUs (AMD EPYC, Intel Xeon).", "optB88-vdW single point on a slab in our DFT code, with a search for lower electronic states, 2 runs (96 to 100 atoms): 42 to 66 s each on 16 vCPUs (AMD EPYC).", "RPBE single point on a slab in our DFT code, with a search for lower electronic states, 2 runs (96 to 100 atoms): 25 to 28 s each on 16 vCPUs (AMD EPYC).", "searches for saddles and their ends with a learned potential, and not DFT (100 atoms): 14 s on one shared H100.", "rev-vdW-DF2 force constants of an adsorbate by finite differences in our DFT code (100 atoms): 759 s on 16 vCPUs (AMD EPYC)."]}